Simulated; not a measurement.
{"title": "Selective deposition: binding and first reactions of Hf(MeCp)₂Me₂ [dimethylbis(methylcyclopentadienyl)hafnium] on amorphous HfO₂ with 6.7 OH per nm²", "notation": "A star marks what is bound to the surface. MeCp is methylcyclopentadienyl and Me is methyl.", "series": [{"series": "Selective deposition: Hf(MeCp)₂Me₂ [dimethylbis(methylcyclopentadienyl)hafnium] on each surface", "what_changes": "the surface"}, {"series": "Selective deposition: each precursor on amorphous HfO₂ with 6.7 OH per nm²", "what_changes": "the precursor"}], "method": {"slab": "The slab was cut from a glass that the learned potential PET-MAD-S 1.6 quenched from the melt, and that r²SCAN+rVV10 relaxed to zero stress. Its lower part is held, and carries three split water molecules. That potential placed the water, and annealed the slab, and r²SCAN+rVV10 then chose among several forms. For this record DFT relaxed all but the 49 held atoms of the slab's 105 (Hf₂₈H₁₄O₆₃), in a periodic cell of 11.05 by 10.82 Å at 92° (1.19 nm²) that is 35 Å high.", "dft": "Plane-wave PAW DFT, with a cutoff of 540 eV (around which the plane waves fade out), the Γ point alone, Gaussian smearing of 0.01 eV and a dipole correction. Each gas is one molecule in a box, at the same cutoff. Structures were converged on r²SCAN+rVV10's own forces, to 0.03 eV/Å unless a doubt says otherwise, by our optimiser, in which a learned potential only chooses the next point. Each energy is then a single point with a search for lower electronic states, magnetic ones included. The values in HSE06-D3(BJ), optB88-vdW, rev-vdW-DF2 and ωB97M-V are such single points on r²SCAN+rVV10's structures, and not those methods' own minima or saddles.", "search_for_poses": "Poses of the whole molecule were proposed by the learned potential PET-MAD-S 1.6.0 and another learned potential, from 240 starts and by brief heating. DFT relaxed 7 of the lowest. The bound state is the lowest that stayed whole, of those and of the reactions' own starts, and a lower one may exist.", "search_for_reactions": "The sorts of reaction were chosen by rule, from the molecule's groups and the face's sites. Each was searched with the potential PET-MAD (PET-MAD-S 1.6, learned from r²SCAN without spin), with D3(BJ) added, from many docked starts at a few sites of each kind and from the lowest poses, by climbing from half-made bonds and by driving them. A second search with a learned potential proposed further paths. DFT followed the likeliest paths of the likeliest sorts, going by their tops and by how firmly their products are held. A product is its own path's, and a lower one may lie at another site. A saddle has a negative curvature in DFT, and was followed down on both sides. No barrier was searched for between the gas, the bound state and a path's own start. A lower path, or another reaction altogether, may exist.", "warnings": "The optimiser's points go through the program's interface for dynamics, which can warn of a trajectory's energy whenever the search jumps to an unrelated structure. A real change of electronic state at a given structure shows against its single point, and is then listed as a doubt.", "states": "All of these are r²SCAN+rVV10's, unless a key names another method. An atom's number is its place in the cell, and a bonded neighbour is any atom within about 1.3 times the sum of the covalent radii, which at a saddle can be a mere contact. Energies count from the surface before the step, with any arriving gas far away. An imaginary wavenumber is from DFT's curvature along a direction that the optimiser's model gave, so its size is a lower limit. A slab's gap and edges are those of the whole thin slab at its k-points, surface states and underside included, so they aren't the material's own. Where a molecule has no bound empty level, its LUMO is a state of its box. The dipole is the whole cell's, and is positive where its positive end is on top. Lists of vibrations hold the other atoms still, and so can give a smaller imaginary one. Positions are those of the molecule and the atoms that hold it, with the vacuum along +z."}, "known_errors": ["This method's transition states missed our check against measurements: r²SCAN+rVV10 put 18 of 19, mostly of small molecules on silicon and metals, lower against the gas than experiments do, and was off by 0.38 eV on average (76% of their mean size, or 3.7 decades in a rate at 250 °C), and rev-vdW-DF2 by 0.30 eV (59%). A second check judged r²SCAN+rVV10's mean errors by pass marks that we fixed beforehand. Its measurements are mostly of small molecules, and its desorptions mostly of weakly bound ones, near 200 K. The 55 free-energy barriers to desorption from metals were 22% off, mostly too high, which passes, but is no better than guessing one value for all (rev-vdW-DF2 was 30% off, mostly too low, and misses). Without Au and Ag r²SCAN+rVV10's error is 32%, which would miss. The 31 on bare oxides and graphite were 18% off, which passes (rev-vdW-DF2 was 29% off, and misses). The 20 prefactors of desorption were 1.5 decades off, mostly too high, which only just passes, but is no better than guessing one value for all. The 16 free-energy barriers to a first reaction on metals were 26% off, mostly too low, which misses (rev-vdW-DF2 was 26% off, mostly too low, and misses). The 14 free-energy barriers to a layer's decomposition on metals were 51% off, mostly too high, which misses, and is no better than guessing one value for all (rev-vdW-DF2 was 50% off, and misses). The worst was four times too high, in a perfect layer that left its fragments no free site, and 3 more layers gave no value. The 10 chances that a precursor reacts at a collision were 4.2 decades off, too high in 8, which misses, and is no better than guessing one value for all (rev-vdW-DF2 was 4.0 decades off, too high in 8, and misses). About half of those references are our estimates from the dose that saturates a face, whereas the calculation is for its best site. The 12 chances that H₂ or CH₄ reacts at a collision with a metal were 1.6 decades off, too high in 12, which passes (rev-vdW-DF2 was 1.0 decades off, too high in 10, and passes). The 43 full layers' densities were 27% off, which misses. On metals the outcome was right for 42 of 43 molecules that react on heating, and 18 of 27 that leave whole, which misses. Another 5 of its slowest cases hadn't ended. No rate was checked for a precursor of Mo, Ru or Hf, on a native oxide, or for any precursor on a layer.", "In r²SCAN+rVV10, 39 bound states moved by 0.02 eV on average (1% of the binding), and by 0.2 eV at most. The tops of 34 fastest reactions moved by 0.11 eV (11% of the barrier): four were lower by 0.1 to 0.5 eV, and three were higher, the worst by 0.8 and 1.2 eV. Once a slower reaction's top fell by 0.5 eV, which made it the fastest. Both searches share their potentials and their rules for sites, so they can miss the same path.", "Outside the rates, energies are electronic ones, extrapolated to no smearing, with no zero-point, thermal or entropy terms and no spin–orbit coupling. They hold for this slab and coverage, and the slab's size wasn't varied for this case.", "The face is one ideal slab, without steps, defects or impurities other than any that its description names, and it carries one such molecule in each cell.", "These are calculated steps on ideal slabs, and no forecast of whether or where a film grows, even where the methods agree. A rule that we built on such steps called 22 of 50 published cases of selective deposition rightly (44%), where always saying “no selectivity” gets 25."], "doubts": ["This is one patch of 1.2 nm² of one glass, whose sites differ from each other and from other patches'.", "Some of these results are doubtful; see the notes after them."], "binding": {"value": {"quantity": "adsorption energy, which is negative where it binds. With its sign turned it's the barrier to desorption, if none lies in the way of adsorption", "eV": {"r²SCAN+rVV10": -1.41, "HSE06-D3(BJ)": -1.71, "optB88-vdW": -1.53, "rev-vdW-DF2": -1.16, "ωB97M-V": -1.56}, "agreement": "The slab's 5 methods with dispersion agree on the sign, and span 0.55 eV, or 39% of r²SCAN+rVV10's value."}, "relaxed_poses_above_the_lowest_in_r²SCAN+rVV10_eV": "0.00, 0.02, 0.06, 0.15, 0.20, 0.20, 0.22. These are the relaxations' own energies, before any search for a lower magnetic state.", "held_by": "no bond or hydrogen bond, going by distances", "shortest_distances_Å": {"its C to the face's Hf": 3.02}, "states": {"the surface alone": {"bonded_neighbours_Å": {"Hf73": "O59 1.95, O63 2.05, O76 2.08, O77 2.09, O66 2.20, O67 2.23"}, "bader_charges_e": {"Hf73": 2.67}, "gap_eV": {"r²SCAN+rVV10": 4.29, "HSE06-D3(BJ)": 5.31}, "band_edges_from_the_vacuum_eV": {"r²SCAN+rVV10": {"highest_filled": -5.69, "lowest_empty": -1.4}, "HSE06-D3(BJ)": {"highest_filled": -6.39, "lowest_empty": -1.07}}, "dipole_e_Å": 0.45}, "the free molecule": {"bonded_neighbours_Å": {"Hf106": "12 C at 2.24 to 2.56", "C110": "H117 1.08, C111 1.41, C108 1.42, Hf106 2.54", "C111": "H118 1.08, C110 1.41, C112 1.41, Hf106 2.51"}, "bader_charges_e": {"Hf106": 2.17, "C110": -0.15, "C111": -0.13}, "homo_lumo_gap_eV": {"r²SCAN+rVV10": 4.4, "HSE06-D3(BJ)": 5.24}}, "the bound molecule": {"bonded_neighbours_Å": {"Hf73": "O59 1.97, O63 2.06, O76 2.07, O77 2.11, O66 2.21, O67 2.25", "Hf106": "12 C at 2.24 to 2.59", "C110": "H117 1.08, C108 1.41, C111 1.42, Hf106 2.56", "C111": "H118 1.08, C112 1.41, C110 1.42, Hf106 2.51"}, "bader_charges_e": {"Hf73": 2.68, "Hf106": 2.17, "C110": -0.17, "C111": -0.22, "sum over the atoms from the gas": 0.02}, "gap_eV": {"r²SCAN+rVV10": 3.91, "HSE06-D3(BJ)": 5.0}, "dipole_e_Å": 0.44}}, "vibrations": {"method": "r²SCAN+rVV10, harmonic, with imaginary wavenumbers written as negative", "moving_atoms": "C14H20Hf", "zero_point_energy_less_the_reactants_eV": 0.04, "wavenumbers_per_cm": [3237, 3234, 3218, 3213, 3210, 3206, 3200, 3170, 3109, 3107, 3081, 3079, 3071, 3064, 3064, 3056, 3020, 3003, 2983, 2968, 1526, 1524, 1495, 1489, 1477, 1471, 1449, 1442, 1436, 1433, 1432, 1428, 1417, 1416, 1397, 1393, 1383, 1378, 1274, 1263, 1261, 1256, 1163, 1113, 1099, 1088, 1079, 1075, 1059, 1049, 1044, 1034, 992, 984, 956, 953, 924, 912, 880, 876, 871, 868, 847, 826, 816, 803, 654, 647, 643, 637, 631, 629, 621, 616, 598, 487, 476, 449, 373, 358, 336, 333, 328, 309, 297, 279, 265, 234, 229, 205, 184, 177, 173, 155, 143, 140, 125, 68, 65, 56, 50, 47, 38, 38, 23]}, "positions_Å": "O59 6.99 -0.36 13.52; O63 8.85 1.71 14.24; O66 6.56 1.87 15.11; O67 8.24 -2.06 14.85; Hf73 7.92 0.14 15.18; O76 9.94 -0.31 15.37; O77 6.45 -0.17 16.66; Hf106 9.60 2.68 19.75; C107 10.99 1.57 18.00; C108 10.31 0.48 18.58; C109 10.94 -0.71 19.23; C110 8.93 0.65 18.32; C111 8.76 1.83 17.54; C112 10.04 2.40 17.35; H113 12.06 1.73 18.00; H114 11.17 -1.46 18.47; H115 10.28 -1.16 19.97; H116 11.87 -0.44 19.73; H117 8.14 0.01 18.67; H118 7.83 2.27 17.22; H119 10.25 3.31 16.82; C120 10.85 4.79 19.27; C121 9.74 5.22 20.04; C122 8.68 6.18 19.59; C123 9.87 4.64 21.32; C124 11.06 3.89 21.36; C125 11.67 3.97 20.09; H126 11.02 5.09 18.25; H127 9.01 7.21 19.76; H128 7.74 6.03 20.12; H129 8.49 6.09 18.52; H130 9.16 4.74 22.13; H131 11.43 3.33 22.21; H132 12.60 3.51 19.80; C133 9.58 1.27 21.48; H134 9.25 1.79 22.39; H135 10.56 0.83 21.72; H136 8.90 0.44 21.30; C137 7.40 3.21 19.81; H138 7.10 3.73 20.72; H139 7.18 3.85 18.95; H140 6.82 2.28 19.73"}, "reactions": [{"sort": "exchange of its Me with the face's O–H", "equation": "O–H* + Hf(MeCp)₂Me₂ → O–Hf(MeCp)₂Me* + CH₄", "outcome": "All the structures that it had calculated, on any proposed path, were then linked to their near neighbours. The top that is given is the highest structure on the lowest such chain from the whole molecule to a product of this sort, perhaps at another site. That product lies at about -2.5 eV in r²SCAN+rVV10, but the products that are given are the first search's. Any doubts or notes on a saddle or a path are the first search's. The product has a lower form, which a learned potential found and DFT relaxed, and the way to it wasn't calculated.", "doubts": ["Its top is the highest structure on the lowest way through all that DFT's search calculated, and may be no true saddle."], "values": [{"quantity": "barrier, from the bound molecule to the approximate top", "eV": {"r²SCAN+rVV10": 0.9, "HSE06-D3(BJ)": 1.08, "optB88-vdW": 0.94, "rev-vdW-DF2": 0.87, "ωB97M-V": 1.12}, "agreement": "The slab's 5 methods with dispersion span 0.25 eV, or 28% of r²SCAN+rVV10's value."}, {"quantity": "energy of the approximate top, from the reactants apart", "eV": {"r²SCAN+rVV10": -0.52, "HSE06-D3(BJ)": -0.63, "optB88-vdW": -0.59, "rev-vdW-DF2": -0.29, "ωB97M-V": -0.43}, "agreement": "The slab's 5 methods with dispersion agree on the sign, and span 0.34 eV, or 65% of r²SCAN+rVV10's value."}, {"quantity": "reaction energy with all the products on the surface, from the reactants apart", "eV": {"r²SCAN+rVV10": -2.7, "HSE06-D3(BJ)": -2.82, "optB88-vdW": -2.84, "rev-vdW-DF2": -2.51, "ωB97M-V": -2.7}, "agreement": "The slab's 5 methods with dispersion agree on the sign, and span 0.33 eV, or 12% of r²SCAN+rVV10's value."}, {"quantity": "reaction energy with the by-product in the gas, from the reactants apart", "eV": {"r²SCAN+rVV10": -2.42, "HSE06-D3(BJ)": -2.51, "optB88-vdW": -2.51, "rev-vdW-DF2": -2.28, "ωB97M-V": -2.4}, "agreement": "The slab's 5 methods with dispersion agree on the sign, and span 0.23 eV, or 10% of r²SCAN+rVV10's value."}, {"quantity": "the same, with the product in its settled form", "eV": {"r²SCAN+rVV10": -2.57, "HSE06-D3(BJ)": -2.67, "optB88-vdW": -2.68, "rev-vdW-DF2": -2.41, "ωB97M-V": -2.57}, "agreement": "The slab's 5 methods with dispersion agree on the sign, and span 0.27 eV, or 11% of r²SCAN+rVV10's value."}, {"quantity": "desorption energy of the by-product, which includes the surface's relaxation afterwards, with no barrier searched for", "eV": {"r²SCAN+rVV10": 0.27, "HSE06-D3(BJ)": 0.31, "optB88-vdW": 0.33, "rev-vdW-DF2": 0.23, "ωB97M-V": 0.3}, "agreement": "The slab's 5 methods with dispersion agree on the sign, and span 0.10 eV, or 37% of r²SCAN+rVV10's value."}], "states": [{"state": "the approximate top", "lengths_Å": {"H104–C133": 1.47, "Hf106–O103": 2.18, "O103–H104": 1.13, "Hf106–C133": 2.61, "Hf106–O94": 4.74}, "bonded_neighbours_Å": {"O94": "H95 0.96, Hf84 2.14, Hf55 2.22", "O103": "H104 1.13, Hf55 2.05, Hf106 2.18", "H104": "O103 1.13, Hf106 2.11", "Hf106": "H104 2.11, O103 2.18, 12 C at 2.29 to 2.64", "C133": "H135 1.09, H136 1.09, H134 1.10, Hf106 2.61"}, "bader_charges_e": {"O94": -1.3, "O103": -1.31, "H104": 0.49, "Hf106": 2.24, "C133": -0.43}, "gap_eV": {"r²SCAN+rVV10": 3.83, "HSE06-D3(BJ)": 4.61}, "dipole_e_Å": 0.6}, {"state": "the path's end", "is": "a minimum", "energy_eV": -2.7, "lengths_Å": {"H104–C133": 1.09, "Hf106–O103": 1.94, "O103–H104": 3.04, "Hf106–C133": 4.99}, "bonded_neighbours_Å": {"O103": "Hf106 1.94, Hf55 2.00", "H104": "C133 1.09", "Hf106": "O103 1.94, 11 C at 2.27 to 2.61", "C133": "H134 1.09, H135 1.09, H136 1.09, H104 1.09"}, "bader_charges_e": {"O103": -1.29, "H104": 0.0, "Hf106": 2.27, "C133": -0.01}, "gap_eV": {"r²SCAN+rVV10": 4.06, "HSE06-D3(BJ)": 4.88}, "dipole_e_Å": 0.54}, {"state": "the surface after the step", "is": "a minimum", "lengths_Å": {"Hf106–O103": 1.93}, "bonded_neighbours_Å": {"O103": "Hf106 1.93, Hf55 2.00", "Hf106": "O103 1.93, 11 C at 2.27 to 2.61"}, "bader_charges_e": {"O103": -1.29, "Hf106": 2.27}, "gap_eV": {"r²SCAN+rVV10": 4.01, "HSE06-D3(BJ)": 4.79}, "band_edges_from_the_vacuum_eV": {"r²SCAN+rVV10": {"highest_filled": -5.25, "lowest_empty": -1.24}, "HSE06-D3(BJ)": {"highest_filled": -5.68, "lowest_empty": -0.89}}, "dipole_e_Å": 0.56}, {"state": "the settled product", "bonded_neighbours_Å": {"O103": "Hf106 1.93, Hf55 2.00", "Hf106": "O103 1.93, 11 C at 2.27 to 2.60"}, "bader_charges_e": {"O103": -1.29, "Hf106": 2.27}, "gap_eV": {"r²SCAN+rVV10": 3.99, "HSE06-D3(BJ)": 4.8}, "dipole_e_Å": 0.5}], "vibrations_at_its_top": {"method": "r²SCAN+rVV10, harmonic, with imaginary wavenumbers written as negative", "moving_atoms": "C14H22HfO2", "zero_point_energy_less_the_reactants_eV": 0.0, "wavenumbers_per_cm": [3778, 3245, 3241, 3228, 3221, 3208, 3207, 3203, 3189, 3151, 3129, 3109, 3100, 3095, 3077, 3063, 3058, 3015, 3008, 2999, 2976, 1793, 1525, 1521, 1502, 1494, 1480, 1476, 1464, 1462, 1454, 1446, 1442, 1441, 1427, 1416, 1397, 1396, 1383, 1381, 1266, 1261, 1257, 1253, 1187, 1103, 1101, 1091, 1072, 1069, 1066, 1055, 1051, 1048, 1041, 990, 986, 954, 951, 918, 906, 873, 871, 867, 861, 856, 838, 829, 816, 810, 805, 796, 687, 649, 648, 628, 623, 623, 620, 606, 557, 486, 476, 454, 446, 406, 351, 345, 336, 333, 322, 315, 307, 302, 292, 283, 273, 266, 245, 235, 201, 194, 186, 182, 175, 167, 156, 145, 108, 80, 72, 65, 52, 33, 33, 22, -760]}, "positions_Å": {"the approximate top": "Hf55 4.21 4.60 16.79; Hf71 7.37 6.74 15.41; Hf84 1.92 6.80 15.38; O94 3.08 6.48 17.15; H95 3.15 6.92 18.00; O103 5.08 5.23 18.54; H104 4.69 4.89 19.54; Hf106 6.70 5.35 20.00; C107 7.10 2.82 20.17; C108 8.22 3.27 19.43; C109 8.64 2.82 18.07; C110 8.94 4.15 20.28; C111 8.32 4.16 21.55; C112 7.17 3.37 21.48; H113 6.39 2.07 19.85; H114 9.36 3.52 17.63; H115 7.80 2.73 17.38; H116 9.13 1.84 18.14; H117 9.84 4.68 20.00; H118 8.66 4.72 22.41; H119 6.48 3.17 22.28; C120 7.82 7.18 21.31; C121 7.48 7.85 20.12; C122 8.42 8.57 19.20; C123 6.07 7.85 20.03; C124 5.54 7.23 21.18; C125 6.62 6.80 21.98; H126 8.83 7.03 21.67; H127 8.58 9.58 19.58; H128 8.00 8.66 18.20; H129 9.38 8.07 19.13; H130 5.50 8.25 19.20; H131 4.50 7.08 21.40; H132 6.55 6.30 22.93; C133 4.44 4.44 20.93; H134 3.44 4.90 20.83; H135 4.76 4.66 21.95; H136 4.30 3.36 20.84; C137 7.74 5.82 18.02; H138 7.15 6.70 17.74; H139 8.80 6.07 18.06; H140 7.57 4.98 17.35", "the surface after the step": "Hf55 4.20 4.65 16.82; Hf84 1.95 6.79 15.37; O94 3.03 6.49 17.13; H95 3.20 7.00 17.94; O103 4.92 5.32 18.55; Hf106 4.95 5.82 20.42; C107 6.73 6.30 22.18; C108 7.14 5.11 21.52; C109 7.37 3.78 22.16; C110 7.44 5.47 20.18; C111 7.22 6.85 20.02; C112 6.78 7.37 21.26; H113 6.43 6.38 23.22; H114 7.30 2.97 21.43; H115 6.66 3.58 22.96; H116 8.37 3.74 22.60; H117 7.77 4.78 19.41; H118 7.34 7.41 19.10; H119 6.51 8.39 21.45; C120 3.01 5.68 22.09; C121 2.44 5.23 20.86; C122 1.28 5.85 20.15; C123 3.11 4.04 20.51; C124 4.08 3.76 21.50; C125 3.99 4.76 22.50; H126 2.71 6.58 22.62; H127 1.12 6.88 20.48; H128 0.37 5.29 20.36; H129 1.42 5.88 19.07; H130 2.93 3.46 19.62; H131 4.73 2.90 21.52; H132 4.59 4.82 23.40; C137 4.05 7.88 20.08; H138 4.00 8.48 20.99; H139 4.68 8.44 19.37; H140 3.03 7.87 19.68"}}, {"sort": "exchange of its MeCp with the face's O–H", "equation": "O–H* + Hf(MeCp)₂Me₂ → O–Hf(MeCp)Me₂* + MeCpH", "reacting_bonds": {"where_the_path's_search_began": "at an OH bonded to one Hf, with that group's own hydrogen, from a start that also touches an OH bonded to two Hf", "bonds_to_form": ["H104–C120", "Hf106–O103"], "bonds_to_break": ["O103–H104"], "pairs_that_the_search_drew_together": ["Hf106–O94"], "bonds_free_to_break_or_stay": ["Hf106–C120", "Hf106–C121", "Hf106–C123", "Hf106–C124", "Hf106–C125"]}, "outcome": "Two saddles were found on the path. Another proposed path has a saddle 0.18 eV lower in r²SCAN+rVV10, but was passed over, as its product was poorer or its other stages higher or not found.", "doubts": ["Some of these results are doubtful; see the notes after them."], "values": [{"quantity": "barrier, from the bound molecule to the highest saddle", "eV": {"r²SCAN+rVV10": 1.36, "HSE06-D3(BJ)": 1.54, "optB88-vdW": 1.32, "rev-vdW-DF2": 1.29, "ωB97M-V": 1.65}, "agreement": "The slab's 5 methods with dispersion span 0.36 eV, or 26% of r²SCAN+rVV10's value."}, {"quantity": "energy of the highest saddle, from the reactants apart", "eV": {"r²SCAN+rVV10": -0.05, "HSE06-D3(BJ)": -0.17, "optB88-vdW": -0.21, "rev-vdW-DF2": 0.13, "ωB97M-V": 0.09}, "agreement": "The slab's 5 methods with dispersion disagree on the sign, and span 0.34 eV, about a value near zero."}, {"quantity": "reaction energy with all the products on the surface, from the reactants apart", "eV": {"r²SCAN+rVV10": -1.14, "HSE06-D3(BJ)": -1.42, "optB88-vdW": -1.45, "rev-vdW-DF2": -1.0, "ωB97M-V": -1.16}, "agreement": "The slab's 5 methods with dispersion agree on the sign, and span 0.45 eV, or 39% of r²SCAN+rVV10's value."}, {"quantity": "reaction energy with the by-product in the gas, from the reactants apart", "eV": {"r²SCAN+rVV10": -0.4, "HSE06-D3(BJ)": -0.51, "optB88-vdW": -0.55, "rev-vdW-DF2": -0.34, "ωB97M-V": -0.35}, "agreement": "The slab's 5 methods with dispersion agree on the sign, and span 0.21 eV, or 53% of r²SCAN+rVV10's value."}, {"quantity": "desorption energy of the by-product, which includes the surface's relaxation afterwards, with no barrier searched for", "eV": {"r²SCAN+rVV10": 0.74, "HSE06-D3(BJ)": 0.92, "optB88-vdW": 0.9, "rev-vdW-DF2": 0.66, "ωB97M-V": 0.81}, "agreement": "The slab's 5 methods with dispersion agree on the sign, and span 0.26 eV, or 35% of r²SCAN+rVV10's value."}], "states": [{"state": "saddle 2", "is": "a saddle", "energy_eV": -0.05, "lengths_Å": {"H104–C120": 1.39, "Hf106–O103": 2.03, "O103–H104": 1.29, "Hf106–O94": 3.56, "Hf106–C120": 3.81, "Hf106–C121": 3.38, "Hf106–C123": 2.84, "Hf106–C124": 3.23, "Hf106–C125": 3.84}, "angles_deg": {"O103–H104–C120": 167, "Hf106–C120–H104": 36, "H104–O103–Hf106": 114, "C120–Hf106–O103": 42, "C121–Hf106–O103": 61, "C123–Hf106–O103": 78, "C124–Hf106–O103": 71, "C125–Hf106–O103": 51}, "imaginary_wavenumber_per_cm": 1178, "bonded_neighbours_Å": {"O94": "H95 0.96, Hf84 2.11, Hf55 2.19", "O103": "Hf106 2.03, Hf55 2.09", "H104": "C120 1.39", "Hf106": "O103 2.03, 8 C at 2.24 to 2.84", "C120": "H126 1.09, H104 1.39, C121 1.44, C125 1.45", "C121": "C123 1.39, C120 1.44, C122 1.49", "C123": "H130 1.08, C121 1.39, C124 1.44, Hf106 2.84", "C124": "H131 1.08, C125 1.37, C123 1.44", "C125": "H132 1.08, C124 1.37, C120 1.45"}, "bader_charges_e": {"O94": -1.31, "O103": -1.29, "H104": 0.42, "Hf106": 2.32, "C120": -0.2, "C121": -0.04, "C123": -0.18, "C124": -0.07, "C125": -0.09}, "gap_eV": {"r²SCAN+rVV10": 3.26, "HSE06-D3(BJ)": 4.05}, "dipole_e_Å": 0.15}, {"state": "the path's end", "is": "a minimum", "energy_eV": -1.14, "lengths_Å": {"H104–C120": 1.1, "Hf106–O103": 1.91, "O103–H104": 3.5, "Hf106–O94": 3.4, "Hf106–C120": 5.36, "Hf106–C121": 4.89, "Hf106–C123": 4.6, "Hf106–C124": 4.88, "Hf106–C125": 5.33}, "bonded_neighbours_Å": {"O94": "H95 0.96, Hf84 2.09, Hf55 2.23", "O103": "Hf106 1.91, Hf55 2.01", "H104": "C120 1.10", "Hf106": "O103 1.91, C137 2.22, C133 2.23, C112 2.47, C111 2.52, C107 2.52, C110 2.58, C108 2.60", "C120": "H104 1.10, H126 1.10, C125 1.50, C121 1.50", "C121": "C123 1.35, C122 1.49, C120 1.50", "C123": "H130 1.08, C121 1.35, C124 1.46", "C124": "H131 1.08, C125 1.35, C123 1.46", "C125": "H132 1.08, C124 1.35, C120 1.50"}, "bader_charges_e": {"O94": -1.3, "O103": -1.29, "H104": 0.05, "Hf106": 2.31, "C120": 0.0, "C121": -0.03, "C123": -0.04, "C124": -0.04, "C125": -0.09}, "gap_eV": {"r²SCAN+rVV10": 3.66, "HSE06-D3(BJ)": 4.52}, "dipole_e_Å": 0.3}, {"state": "the surface after the step", "is": "a minimum", "lengths_Å": {"Hf106–O103": 1.91, "Hf106–O94": 3.42}, "bonded_neighbours_Å": {"O94": "H95 0.96, Hf84 2.09, Hf55 2.22", "O103": "Hf106 1.91, Hf55 2.02", "Hf106": "O103 1.91, C137 2.22, C133 2.22, C112 2.47, C111 2.52, C107 2.52, C110 2.58, C108 2.60"}, "bader_charges_e": {"O94": -1.3, "O103": -1.29, "Hf106": 2.31}, "gap_eV": {"r²SCAN+rVV10": 4.29, "HSE06-D3(BJ)": 5.32}, "band_edges_from_the_vacuum_eV": {"r²SCAN+rVV10": {"highest_filled": -5.88, "lowest_empty": -1.59}, "HSE06-D3(BJ)": {"highest_filled": -6.53, "lowest_empty": -1.21}}, "dipole_e_Å": 0.32}], "notes_on_the_results": {"doubts": ["In saddle 2 the molecule comes within 3.0 Å of its periodic image, so the values are those of a crowded layer."]}}, {"sort": "scission of its Hf–Me bond", "equation": "Hf(MeCp)₂Me₂ → Hf(MeCp)₂Me* + Me*", "reacting_bonds": {"where_the_path's_search_began": "with the molecule's Hf brought to an OH bonded to one Hf, and its C to a Hf atom bonded to six O", "bonds_to_form": ["Hf106–O100", "C137–Hf73"], "bonds_to_break": ["Hf106–C137"]}, "outcome": "One saddle was found on the path. Another proposed path has a saddle 0.24 eV lower in r²SCAN+rVV10, but was passed over, as its product was poorer or its other stages higher or not found. The product has a lower form, which a learned potential found and DFT relaxed, and the way to it wasn't calculated. The reaction energy is that form's.", "doubts": ["Some of these results are doubtful; see the notes after them."], "values": [{"quantity": "barrier, from the bound molecule to the highest saddle", "eV": {"r²SCAN+rVV10": 1.46, "HSE06-D3(BJ)": 1.56, "optB88-vdW": 1.58, "rev-vdW-DF2": 1.52, "ωB97M-V": 1.56}, "agreement": "The slab's 5 methods with dispersion span 0.12 eV, or 8% of r²SCAN+rVV10's value."}, {"quantity": "energy of the highest saddle, from the reactants apart", "eV": {"r²SCAN+rVV10": 0.05, "HSE06-D3(BJ)": -0.15, "optB88-vdW": 0.04, "rev-vdW-DF2": 0.36, "ωB97M-V": 0.0}, "agreement": "The slab's 5 methods with dispersion disagree on the sign, and span 0.51 eV, about a value near zero."}, {"quantity": "reaction energy with all the products on the surface, from the reactants apart", "eV": {"r²SCAN+rVV10": -1.11, "HSE06-D3(BJ)": -1.38, "optB88-vdW": -1.13, "rev-vdW-DF2": -0.75, "ωB97M-V": -1.25}, "agreement": "The slab's 5 methods with dispersion agree on the sign, and span 0.63 eV, or 57% of r²SCAN+rVV10's value."}], "states": [{"state": "the saddle", "is": "a saddle", "energy_eV": 0.05, "lengths_Å": {"Hf106–O100": 2.35, "C137–Hf73": 2.49, "Hf106–C137": 2.71}, "angles_deg": {"C137–Hf106–O100": 72, "Hf106–C137–Hf73": 146}, "imaginary_wavenumber_per_cm": 138, "bonded_neighbours_Å": {"Hf73": "O59 2.03, O76 2.09, O63 2.10, O77 2.17, O66 2.26, O67 2.34, C137 2.49", "O100": "H101 0.97, Hf71 2.13, Hf106 2.35", "Hf106": "12 C at 2.30 to 2.71, O100 2.35", "C137": "H138 1.07, H139 1.08, H140 1.08, Hf73 2.49, Hf106 2.71"}, "bader_charges_e": {"Hf73": 2.67, "O100": -1.3, "Hf106": 2.21, "C137": -0.56, "sum over the atoms from the gas": 0.08}, "gap_eV": {"r²SCAN+rVV10": 3.45, "HSE06-D3(BJ)": 4.11}, "dipole_e_Å": 0.76, "other_bonds_since_the_reactants": "Hf24–O51 formed"}, {"state": "the settled product", "bonded_neighbours_Å": {"Hf73": "O76 2.06, O63 2.06, O59 2.10, O77 2.17, O66 2.26, O67 2.44, C137 2.31", "O100": "H101 1.02, Hf106 2.10, Hf71 2.17", "Hf106": "O100 2.10, 11 C at 2.26 to 2.59", "C137": "H138 1.10, H139 1.10, H140 1.10, Hf73 2.31"}, "bader_charges_e": {"Hf73": 2.65, "O100": -1.34, "Hf106": 2.26, "C137": -0.46}, "gap_eV": {"r²SCAN+rVV10": 2.93, "HSE06-D3(BJ)": 3.89}, "dipole_e_Å": 0.82}], "notes_on_the_results": {"doubts": ["By the saddle, Hf24–O51 formed too. The energies include that."]}}], "rates": {"about": "Rates are by transition-state theory, from each named method's energies on r²SCAN+rVV10's structures, with a value for each temperature. The spread is the range of the methods' logarithms. rev-vdW-DF2 and optB88-vdW are close kin, so their agreement shows little. Gases are ideal, with their translation, rigid rotation, symmetry number and spin. Calculated vibrations are r²SCAN+rVV10's harmonic ones, of the whole molecule and of the surface's light atoms that it engages. A small imaginary one counts as real, and any under 50 cm⁻¹ is raised to that. Estimated vibrations come from a rule of ours, which turns a gas's rigid motions into soft vibrations and is fitted to calculated ones, so their prefactors are only typical ones. On 919 calculated states, most of them outside that fit, it misses the free energy's thermal part by 12% on average (about 13-fold in a rate at 280 °C), and by far more with bulky ligands, so it's shifted to match a like calculated state where there is one. Every site is taken to cover 0.2 nm², to match the calculated one, to ignore its neighbours and to trap each molecule that strikes it while it's empty. Desorption follows from that by detailed balance. “At once” marks a constant over kT/h, about 10¹³ s⁻¹, where this theory fails and no spread is given. A reaction's rate is how fast an unreacted site is converted for good, if that were its only reaction. A product can fall back until its by-product leaves, or until a further step uses it up, which is assumed to take a second. Only the time that a site spends unreacted is counted, so a rate can exceed that step's. The rate includes the wait for a molecule, so it can't exceed the collisions, and methods that all reach that limit may still differ on the barrier. Tunnelling, other conformers and a weakly bound molecule's free gliding are left out, so the spread isn't the whole error. These are single steps on an ideal face, and not rates of growth.", "celsius": [150, 250, 350, 450], "gas_pressure_Pa": 10, "log10_collisions_with_a_site_per_second": [4.1, 4.1, 4.0, 4.0], "the_whole_molecule": {"vibrations": "calculated", "entropy_of_adsorption_J_per_mol_K_at_250_C_and_1_bar": -195, "desorption": {"log10_prefactor_per_second_at_250_C": 18.1, "arrhenius_activation_energy_eV_at_250_C": {"r²SCAN+rVV10": 1.3, "rev-vdW-DF2": 1.04, "optB88-vdW": 1.42, "HSE06-D3(BJ)": 1.6, "ωB97M-V": 1.44}, "log10_rate_constant_per_second": {"r²SCAN+rVV10": [2.6, 5.5, 7.5, 9.0], "rev-vdW-DF2": [5.6, 8.0, 9.6, 10.7], "optB88-vdW": [1.1, 4.4, 6.6, 8.1], "HSE06-D3(BJ)": [-1.0, 2.7, 5.1, 6.9], "ωB97M-V": [0.9, 4.2, 6.4, 8.0], "spread": [6.6, 5.3, 4.5, 3.8]}}, "log10_share_of_sites_taken_if_it_did_not_react": {"r²SCAN+rVV10": [0.0, -1.5, -3.5, -4.9], "rev-vdW-DF2": [-1.5, -3.9, -5.6, -6.7], "optB88-vdW": [0.0, -0.5, -2.5, -4.1], "HSE06-D3(BJ)": [0.0, 0.0, -1.1, -2.9], "ωB97M-V": [0.0, -0.3, -2.3, -4.0], "spread": [1.5, 3.9, 4.5, 3.8]}}, "reactions": [{"equation": "O–H* + Hf(MeCp)₂Me₂ → O–Hf(MeCp)₂Me* + CH₄", "note": "An approximate top stands in for its transition state, so its rate is rough.", "vibrations": "calculated", "over_its_transition_state_from_the_bound_molecule": {"log10_prefactor_per_second_at_250_C": 11.0, "arrhenius_activation_energy_eV_at_250_C": {"r²SCAN+rVV10": 0.83, "rev-vdW-DF2": 0.81, "optB88-vdW": 0.88, "HSE06-D3(BJ)": 1.02, "ωB97M-V": 1.06}, "log10_rate_constant_per_second": {"r²SCAN+rVV10": [1.1, 3.0, 4.3, 5.2], "rev-vdW-DF2": [1.4, 3.3, 4.5, 5.4], "optB88-vdW": [0.5, 2.6, 3.9, 4.9], "HSE06-D3(BJ)": [-1.1, 1.2, 2.8, 3.9], "ωB97M-V": [-1.6, 0.8, 2.5, 3.6], "spread": [3.0, 2.5, 2.0, 1.8]}}, "log10_reverse_rate_constant_per_second": {"r²SCAN+rVV10": [-15.5, -10.8, -7.6, -5.3], "rev-vdW-DF2": [-16.1, -11.2, -7.9, -5.6], "optB88-vdW": [-16.4, -11.5, -8.2, -5.8], "HSE06-D3(BJ)": [-15.7, -10.9, -7.7, -5.3], "ωB97M-V": [-16.6, -11.6, -8.3, -5.9], "spread": [1.1, 0.8, 0.7, 0.6]}, "desorption_of_its_by_product": {"log10_prefactor_per_second_at_250_C": 12.9, "arrhenius_activation_energy_eV_at_250_C": {"r²SCAN+rVV10": 0.17, "rev-vdW-DF2": 0.12, "optB88-vdW": 0.22, "HSE06-D3(BJ)": 0.2, "ωB97M-V": 0.2}, "log10_rate_constant_per_second": {"r²SCAN+rVV10": [10.9, 11.3, 11.5, 11.7], "rev-vdW-DF2": [11.5, 11.8, 11.9, 12.0], "optB88-vdW": [10.2, 10.8, 11.1, 11.3], "HSE06-D3(BJ)": [10.5, 10.9, 11.2, 11.4], "ωB97M-V": [10.5, 11.0, 11.3, 11.5], "spread": [1.3, 1.0, 0.8, 0.7]}}, "log10_chance_that_a_colliding_molecule_reacts_before_it_leaves": {"r²SCAN+rVV10": [-1.5, -2.5, -3.3, -3.7], "rev-vdW-DF2": [-4.2, -4.8, -5.1, -5.4], "optB88-vdW": [-0.7, -1.8, -2.7, -3.2], "HSE06-D3(BJ)": [-0.4, -1.5, -2.4, -3.0], "ωB97M-V": [-2.4, -3.3, -3.9, -4.3], "spread": [3.8, 3.3, 2.7, 2.4]}, "log10_rate_per_site_per_second_if_it_were_the_only_reaction": {"r²SCAN+rVV10": [1.1, 1.5, 0.8, 0.3], "rev-vdW-DF2": [-0.1, -0.7, -1.1, -1.3], "optB88-vdW": [0.5, 2.1, 1.4, 0.8], "HSE06-D3(BJ)": [-1.1, 1.2, 1.6, 1.0], "ωB97M-V": [-1.6, 0.5, 0.1, -0.3], "spread": [2.7, 2.8, 2.7, 2.3]}}, {"equation": "O–H* + Hf(MeCp)₂Me₂ → O–Hf(MeCp)Me₂* + MeCpH", "vibrations": "calculated and estimated", "over_its_transition_state_from_the_bound_molecule": {"log10_prefactor_per_second_at_250_C": 11.6, "log10_rate_constant_per_second": {"r²SCAN+rVV10": [-3.8, -0.9, 1.1, 2.6], "rev-vdW-DF2": [-2.9, -0.1, 1.7, 3.1], "optB88-vdW": [-3.3, -0.5, 1.5, 2.8], "HSE06-D3(BJ)": [-6.0, -2.6, -0.3, 1.3], "ωB97M-V": [-7.2, -3.6, -1.2, 0.6], "spread": [4.3, 3.5, 2.9, 2.5]}}, "log10_rate_per_site_per_second_if_it_were_the_only_reaction": {"r²SCAN+rVV10": [-3.8, -2.3, -2.4, -2.4], "rev-vdW-DF2": [-4.4, -4.1, -3.8, -3.6], "optB88-vdW": [-3.3, -1.0, -1.1, -1.3], "HSE06-D3(BJ)": [-6.0, -2.6, -1.5, -1.6], "ωB97M-V": [-7.2, -4.0, -3.5, -3.4], "spread": [3.9, 3.1, 2.7, 2.3]}}, {"equation": "Hf(MeCp)₂Me₂ → Hf(MeCp)₂Me* + Me*", "note": "By r²SCAN+rVV10 at 250 °C its product mostly falls back, so its rate rests on the assumed further step, and would be higher if that is quicker.", "vibrations": "calculated and estimated", "over_its_transition_state_from_the_bound_molecule": {"log10_prefactor_per_second_at_250_C": 11.6, "log10_rate_constant_per_second": {"r²SCAN+rVV10": [-5.6, -2.3, -0.1, 1.5], "rev-vdW-DF2": [-6.3, -2.9, -0.5, 1.1], "optB88-vdW": [-7.0, -3.4, -1.0, 0.7], "HSE06-D3(BJ)": [-6.8, -3.3, -0.9, 0.8], "ωB97M-V": [-6.8, -3.3, -0.9, 0.8], "spread": [1.4, 1.1, 0.9, 0.8]}}, "log10_rate_per_site_per_second_if_it_were_the_only_reaction": {"r²SCAN+rVV10": [-5.7, -5.3, -7.0, -8.2], "rev-vdW-DF2": [-7.9, -8.8, -9.9, -10.7], "optB88-vdW": [-7.0, -5.3, -6.8, -8.0], "HSE06-D3(BJ)": [-6.8, -4.2, -4.8, -6.3], "ωB97M-V": [-6.8, -4.3, -5.8, -7.2], "spread": [2.2, 4.6, 5.1, 4.4]}}]}, "notes_on_the_results": {"doubts": ["The bound molecule comes within 2.6 Å of its periodic image, so its energy includes that contact."]}, "run_times": ["placing of the adsorbate's starts, by geometry alone: 8 s on 4 vCPUs (AMD EPYC).", "relaxations with a learned potential, and not DFT, 2 runs (140 atoms): 2 to 47 s each on one shared H100.", "anneals by molecular dynamics, and relaxations with a learned potential, and not DFT, 4 runs (126 to 140 atoms): 29 to 66 s each on one shared H100.", "search for poses with the learned potential PET-MAD-S 1.6.0 and D3 (140 atoms): 1,340 s on 16 vCPUs (Intel Xeon).", "r²SCAN+rVV10 relaxation, with the learned potential PET-MAD choosing the steps, 17 runs (105 to 140 atoms): 51 to 205 s each on 16 vCPUs (AMD EPYC, Intel Xeon).", "r²SCAN+rVV10 single point, with a search for lower electronic states, 22 runs (105 to 140 atoms): 91 to 383 s each on 16 vCPUs (AMD EPYC, Intel Xeon).", "r²SCAN+rVV10 relaxation of a molecule in the DFT code, with the learned potential PET-MAD choosing the steps (35 atoms): 57 s on 16 vCPUs (AMD EPYC).", "r²SCAN+rVV10 single point of a molecule in the DFT code, with a search for lower electronic states (35 atoms): 74 s on 16 vCPUs (AMD EPYC).", "search for the step's paths with the learned potential PET-MAD and D3(BJ), 3 runs (140 atoms): 4,786 to 8,896 s each on 16 vCPUs (AMD EPYC).", "first guesses at the step's saddles with the learned potential PET-MAD and D3(BJ), 3 runs (140 atoms): 454 to 1,051 s each on 16 vCPUs (AMD EPYC, Intel Xeon).", "searches for saddles and their ends with a learned potential, and not DFT, 9 runs (140 atoms): 38 to 495 s each on one shared H100.", "turning groups about their bonds, with no energies, 3 runs: 3 s each on 4 vCPUs (AMD EPYC).", "checks of the proposed structures with the learned potential PET-MAD and D3(BJ), 3 runs (140 atoms): 1,483 to 3,796 s each on 8 vCPUs (AMD EPYC).", "r²SCAN+rVV10 search for saddles and their ends in the DFT code, with the learned potential PET-MAD choosing the steps, 3 runs (140 atoms): 2,645 to 8,242 s each on 16 vCPUs (AMD EPYC, Intel Xeon).", "r²SCAN+rVV10 relaxation of a molecule in the DFT code, with the learned potential PET-MAD choosing the steps, 2 runs (5 to 14 atoms): 39 to 59 s each on 8 vCPUs (Intel Xeon).", "r²SCAN+rVV10 single point of a molecule in the DFT code, with a search for lower electronic states, 2 runs (5 to 14 atoms): 29 to 84 s each on 8 vCPUs (Intel Xeon).", "rev-vdW-DF2 single point, with a search for lower electronic states, 4 runs (105 to 140 atoms): 53 to 101 s each on 16 vCPUs (AMD EPYC, Intel Xeon).", "optB88-vdW single point, with a search for lower electronic states, 4 runs (105 to 140 atoms): 46 to 147 s each on 16 vCPUs (AMD EPYC, Intel Xeon).", "HSE06-D3(BJ) single point, with a search for lower electronic states, 4 runs (105 to 140 atoms): 19 to 24 s each on one H200.", "ωB97M-V single point, with a search for lower electronic states, 4 runs (105 to 140 atoms): 50 to 55 s each on one H200.", "rev-vdW-DF2 single point of a molecule in the DFT code, with a search for lower electronic states (35 atoms): 54 s on 16 vCPUs (AMD EPYC).", "optB88-vdW single point of a molecule in the DFT code, with a search for lower electronic states (35 atoms): 38 s on 16 vCPUs (AMD EPYC).", "HSE06-D3(BJ) single point of a molecule in the DFT code, with a search for lower electronic states (35 atoms): 10 s on one H200.", "ωB97M-V single point of a molecule in the DFT code, with a search for lower electronic states (35 atoms): 29 s on one H200.", "rev-vdW-DF2 single point of a molecule in the DFT code, with a search for lower electronic states, 2 runs (5 to 14 atoms): 19 to 37 s each on 8 vCPUs (Intel Xeon).", "optB88-vdW single point of a molecule in the DFT code, with a search for lower electronic states, 2 runs (5 to 14 atoms): 21 to 45 s each on 8 vCPUs (Intel Xeon).", "HSE06-D3(BJ) single point of a molecule in the DFT code, with a search for lower electronic states, 2 runs (5 to 14 atoms): 18 to 50 s each on 8 vCPUs (Intel Xeon).", "ωB97M-V single point of a molecule in the DFT code, with a search for lower electronic states, 2 runs (5 to 14 atoms): 66 to 148 s each on 8 vCPUs (Intel Xeon).", "rev-vdW-DF2 single points on 4 structures in the DFT code, with a search for lower electronic states (140 atoms): 247 s on 16 vCPUs (AMD EPYC).", "optB88-vdW single points on 4 structures in the DFT code, with a search for lower electronic states (140 atoms): 230 s on 16 vCPUs (AMD EPYC).", "HSE06-D3(BJ) single points on 4 structures in the DFT code, with a search for lower electronic states (140 atoms): 74 s on one H200.", "ωB97M-V single points on 4 structures in the DFT code, with a search for lower electronic states (140 atoms): 197 s on one H200.", "r²SCAN+rVV10 search for saddles and their ends in the DFT code, with the learned potential PET-MAD choosing the steps, 2 runs (140 atoms): 269 to 345 s each on one H200.", "rev-vdW-DF2 single points on 5 structures in the DFT code, with a search for lower electronic states (140 atoms): 360 s on 16 vCPUs (AMD EPYC).", "optB88-vdW single points on 5 structures in the DFT code, with a search for lower electronic states (140 atoms): 370 s on 16 vCPUs (AMD EPYC).", "HSE06-D3(BJ) single points on 5 structures in the DFT code, with a search for lower electronic states (140 atoms): 92 s on one H200.", "ωB97M-V single points on 5 structures in the DFT code, with a search for lower electronic states (140 atoms): 244 s on one H200.", "rev-vdW-DF2 single points on 3 structures in the DFT code, with a search for lower electronic states (140 atoms): 287 s on 16 vCPUs (AMD EPYC).", "optB88-vdW single points on 3 structures in the DFT code, with a search for lower electronic states (140 atoms): 347 s on 16 vCPUs (AMD EPYC).", "HSE06-D3(BJ) single points on 3 structures in the DFT code, with a search for lower electronic states (140 atoms): 58 s on one H200.", "ωB97M-V single points on 3 structures in the DFT code, with a search for lower electronic states (140 atoms): 145 s on one H200.", "r²SCAN+rVV10 force constants by finite differences in the DFT code, 15 runs (35 to 140 atoms): 168 to 2,489 s each on 16 vCPUs (AMD EPYC).", "r²SCAN+rVV10 force constants by finite differences in the DFT code (5 atoms): 182 s on 8 vCPUs (Intel Xeon).", "r²SCAN+rVV10 single point, with a search for lower electronic states, 2 runs (105 to 140 atoms): 99 to 100 s each on 32 vCPUs (AMD EPYC).", "r²SCAN+rVV10 relaxation, with the learned potential PET-MAD choosing the steps (105 atoms): 35 s on 32 vCPUs (AMD EPYC).", "r²SCAN+rVV10 force constants by finite differences in the DFT code, 3 runs (140 atoms): 1,014 to 3,621 s each on 32 vCPUs (Intel Xeon).", "rev-vdW-DF2 single point, with a search for lower electronic states (140 atoms): 151 s on 32 vCPUs (Intel Xeon).", "optB88-vdW single point, with a search for lower electronic states (140 atoms): 56 s on 32 vCPUs (AMD EPYC).", "HSE06-D3(BJ) single point, with a search for lower electronic states (140 atoms): 24 s on one H100.", "ωB97M-V single point, with a search for lower electronic states (140 atoms): 58 s on one H100."]}